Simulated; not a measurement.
{"formula": "Ba2Mg6Au3", "space_group": "P-62m", "property": "Mössbauer parameters", "of": {"nucleus": "197Au"}, "method": {"name": "r²SCAN", "program": "dft", "known_error": "Those of linear gold(I) were 11 to 38% too small, and those of square-planar gold(III) up to 1.9 mm/s off, most of all where the measured one is near zero."}, "notes": ["Spin–orbit coupling is left out, which can move the gradients at and beside Au. In our tests it moved some heavy elements' by next to nothing, and Bi's in Bi₂Se₃ by over half.", "The line was fitted to shifts from −1.47 to +2.45 mm/s, so one outside that range may be further off."], "values": {"sites": {"Au": {"isomer_shift_mm_per_s": null, "quadrupole_splitting_mm_per_s": -1.73, "Vzz_1e21_V_per_m2": -14.9, "asymmetry": 0.76, "Vzz_axis": "at right angles to c (towards a neighbouring Mg)"}}}, "structure": {"cell": {"a": 8.658, "c": 4.515}, "sites": [["Ba", "2c", "1/3", "2/3", 0], ["Mg", "3f", 0.2018, 0, 0], ["Mg", "3g", 0.7098, 0, 0.5], ["Au", "3g", 0.3772, 0, 0.5]], "relaxed_in": "r²SCAN", "starting_structure": "a calculated one from the Alexandria database"}, "ground_state": {"method": "r²SCAN", "program": "dft", "energy_above_hull_meV_per_atom": 94, "magnetic_order": "none"}, "notes_on_the_results": {"notes": ["The parameters are for atoms at rest. Velocities are for the γ ray of 77.3 keV. The splitting has the sign of eQVzz, for the ground level's tabulated quadrupole moment Q of +547 mb (Stone, IAEA, INDC(NDS)-0833, 2021).", "At Au the isomer shift comes out as +6.12 mm/s.", "By Löwdin's projections in the DFT code, Au's d orbitals hold 9.80 electrons, and dxy + dx²−y² − (dxz + dyz)/2 − dz² is −0.01, with z along the axis of Vzz. These counts move charge from anions to cations, so they compare only between sites with like neighbours, and to about 0.03 electron. A positive imbalance makes Vzz more positive, but uneven p orbitals, which aren't counted, often outweigh it.", "The isomer shift is against a source in Pt, from the density at the nucleus by a straight line that is fitted to the measured shifts of 12 sites. It misses those by nearly a fifth of their range, so the shift isn't given as a value."]}, "run_times": {"this_property": ["r²SCAN single point with electric field gradients (11 atoms, 896 k-points): 72 s on 4 vCPUs (Intel Xeon).", "r²SCAN single point with electric field gradients on a coarser k-mesh as a check (11 atoms, 396 k-points): 23 s on 4 vCPUs (Intel Xeon).", "r²SCAN single point (11 atoms, 396 k-points): 51 s on 4 vCPUs (Intel Xeon).", "Together these used 9.7 vCPU-minutes."]}}